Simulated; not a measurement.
{"formula": "KTlPbO2", "space_group": "C2/m", "property": "band gap", "method": {"name": "HSE06, without phonons or spin–orbit coupling, but for the values that name the coupling", "program": "dft", "known_error": "In our tests on 150 semiconductors to which it gave 1 to 4 eV, HSE06 missed the measured gap by 0.3 eV on average, and was up to about 1 eV too narrow in ionic ones."}, "notes": ["HSE06's band edges were sought on its k-mesh, at points where the ground state's bands lie at or near their edges, and where its own levels pointed to a narrower gap. So a place that symmetry doesn't fix is usually taken from those bands, and is only rough.", "The change that spin–orbit coupling makes to the gap is from HSE06 made self-consistent with it.", "Coordinates of k are in the reciprocal axes of the conventional cell."], "structure": {"cell": {"a": 19.292, "b": 3.494, "c": 6.818, "beta": 93.97}, "sites": [["K", "4i", 0.129, 0, 0.3033], ["Tl", "4i", 0.2088, 0, 0.7692], ["Pb", "4i", 0.4491, 0, 0.228], ["O", "4i", 0.1, 0, 0.9292], ["O", "4i", 0.36, 0, 0.4023]], "relaxed_in": "r²SCAN+rVV10", "starting_structure": "a calculated one from the Alexandria database"}, "values": {"band_gap_eV": 1.9, "gap_type": "indirect", "valence_top_at": "near k = (0, 0.3, 0.5)", "conduction_bottom_at": "Γ", "least_direct_gap_eV": 2.13, "least_direct_gap_at": "Γ", "band_gap_with_spin_orbit_eV": 1.88, "least_direct_gap_with_spin_orbit_eV": 2.1}, "ground_state": {"method": "r²SCAN+rVV10", "program": "dft", "energy_above_hull_meV_per_atom": 55, "band_gap_eV": 1.42, "band_gap_with_spin_orbit_eV": 1.4, "magnetic_order": "none"}, "run_times": {"this_property": ["HSE06 single point with band energies, 2 runs (10 atoms): 7 s (25 k-points, bands at 2 k-points) and 18 s (80 k-points, bands at 4 k-points) on 16 vCPUs (AMD EPYC).", "HSE06+SOC single point with band energies (10 atoms, 25 k-points, bands at 2 k-points): 90 s on 16 vCPUs (Intel Xeon).", "Together these used 31 vCPU-minutes."]}}